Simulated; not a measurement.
{"compound": "Hf(C5Me5)(C7H15N2)(Me)2", "formula": "C19H36HfN2", "g_per_mol": 471.0, "ligands_with_charges_guessed_from_their_bond_lengths": {"C5Me5": "Cc1c(C)c(C)[c-](C)c1C, bound by 5 C in the start", "C7H15N2": "CCN=C[N-]C(C)(C)C, bound by 2 N in the start", "Me": "[CH3-], bound by 1 C in the start"}, "crystal": "This packing is hypothetical. The start is the measured structure of Zr(C5Me5)(C7H15N2)(Me)2 (at 203 K, 2004, doi:10.1021/om049835z; COD 4063033), with its Zr replaced by Hf. A real crystal of the compound, if there is one, may pack or join in another way, which would probably make it less volatile. Some of its sites were disordered, and only one of each was kept. As it's used here, it's in P2_1/c and is made of molecules, with 4 C19H36HfN2 in a primitive cell.", "method": "Plane-wave PAW DFT in VASP 6.6.1, at 520 eV, without spin–orbit coupling. rev-vdW-DF2 relaxed the crystal, with its cell and in its starting symmetry unless a mode at Γ proved clearly unstable, and the free molecule. r²SCAN-D4, r²SCAN+rVV10 and, in all but the dearest crystals, PBE0-D4 are single points on those structures. The compound is taken to stay this crystal and to evaporate whole: melting, other crystal forms, the loss of a ligand and decomposition weren't calculated, so a value doesn't show that it can be sublimed. Each molecule is in a cube that keeps it over 9 Å from its images, with a dipole correction. The crystal's k-mesh is 2×2×1 for its energies, in a primitive cell of 10.0×11.6×17.2 Å, and repeats over at least 10.5 Å for its relaxation. PBE0's exact exchange is cut off at 7 Å in both phases. No larger or smaller molecule was tried in the vapour. Its vibrations weren't calculated, so it has no vapour pressure, and the crystal's stability is untested.", "known_errors": ["In a check against measurements, rev-vdW-DF2 met our marks for enthalpies and temperatures, but missed our mark for changes between like compounds. They're mostly halides, carbonyls, cyclopentadienyls and β-diketonates, with no amide or alkoxide. Some vibrations, single points and gases' shapes were redone after its first scores.", "On 69 measured crystals the enthalpy's mean error was 13% in rev-vdW-DF2, 13% in r²SCAN-D4, 19% in r²SCAN+rVV10 and 11% in PBE0-D4, with biases of +8%, +3%, +17% and +3%. Part of that is the measurements', as two of one compound differ by 13% on average, in the 39 that have several. In rev-vdW-DF2 the change between 92 like pairs was off by 14 kJ/mol (81% of its mean size), with the right sign in 40 of the 53 changes of 10 kJ/mol or more.", "On 29, the kelvins at which a measured pressure is reached were off by 8%, 12%, 8% and 12%, in that order of methods, and the pressures by a mean 1.0, 1.6, 1.0 and 1.7 powers of ten. For the 16 metal-organics, hypothetical packings included, log10 of the calculated pressure over the measured one averaged +1.2, +1.9, +0.1 and +2.4, and 9 M(acac)3's entropies of sublimation were 12 to 20% too high, which r²SCAN+rVV10's high enthalpies offset.", "Hypothetical packings were off by 24% in 25 enthalpies and 15% in 6 temperatures, in rev-vdW-DF2. The worst temperature, ZrBr4's, was off by -44%.", "A second DFT program, our DFT code, repeated 44 early crystals' static energies on the same structures. It differed by a mean 1.5% in r²SCAN+rVV10, but was always lower in rev-vdW-DF2: by 4 to 7% for compounds with carbon, and by up to 18% for halides.", "In small crystals, 680 eV (six tested) or finer grids (five) moved the static energies by 0.6% at most. Another 3 Å on the least vacuum and the mesh's least repeat (eleven) moved them by up to 0.3%, or 2% in SbI3. A larger cell for the vibrations moved six crystals' entropies by up to 1.6%, and their lowest optical modes by up to 7%, but in 39 whose first cell had forces of over 0.04 eV/Å it moved the entropy by up to 6%, and in 17 of those a low mode by 10 to 58%. ", "For a random 30 early molecules of over 35 atoms, a longer search of the gas's shapes, from another seed, gained at most 0.6 kJ/mol (0.3% of the static energy). "], "spin": {"net_unpaired_electrons": "0", "about": "No other spin of the crystal's own molecule was calculated."}, "sublimation": [{"change": "Hf(C5Me5)(C7H15N2)(Me)2, crystal → Hf(C5Me5)(C7H15N2)(Me)2, gas", "static_energy_kJ_per_mol": {"rev-vdW-DF2": 132.1, "r²SCAN-D4": 114.0, "r²SCAN+rVV10": 137.4, "PBE0-D4": 103.9, "range": "33.5 kJ/mol, 27% of their mean size"}, "enthalpy_at_298_K_kJ_per_mol_guessed_as_2RT_less": {"rev-vdW-DF2": 127.2, "r²SCAN-D4": 109.0, "r²SCAN+rVV10": 132.4, "PBE0-D4": 99.0, "range": "33.4 kJ/mol, 29% of their mean size"}}], "parts_of_the_first_static_energy_kJ_per_mol": {"parting_the_rigid_molecules_in_rev-vdW-DF2": 138.2, "their_relaxing_in_the_gas_in_rev-vdW-DF2": -6.1, "the_D4_term_of_r²SCAN-D4": 77.3, "the_D4_term_of_PBE0-D4": 122.5}, "in_rev-vdW-DF2": {"mean_bonds_Å": {"relaxed_crystal": {"Hf–N": 2.272, "Hf–C": 2.435}, "gas": {"Hf–N": 2.269, "Hf–C": 2.436}}, "crystal": {"density_g_per_cm3": 1.615, "short_contacts_between_molecules_Å": {"H···H": 2.1, "C···H": 2.9, "C···C": 3.53}, "space_group": "P2_1/c", "hall_symbol": "-P 2ybc", "cell_Å_and_degrees": [9.963, 11.568, 17.153, 90.0, 101.461, 90.0], "fractional_sites": "Hf 0.2918 0.1378 0.6049; N 0.0626 0.1657 0.5768; N 0.1597 0.0761 0.6912; C 0.9050 0.2998 0.4897; C 0.0500 0.0550 0.8073; C 0.2895 0.9875 0.8122; C 0.0957 0.8789 0.7291; C 0.2865 0.3354 0.7549; C 0.5550 0.1657 0.7816; C 0.2491 0.4358 0.5806; C 0.6567 0.1540 0.6199; C 0.4805 0.3274 0.4981; C 0.9499 0.1753 0.5087; C 0.1478 0.9996 0.7588; C 0.3947 0.9651 0.6113; C 0.2545 0.1332 0.4713; C 0.0478 0.0969 0.6365; C 0.3720 0.3025 0.6956; C 0.4855 0.2244 0.7064; C 0.3518 0.3461 0.6159; C 0.5331 0.2184 0.6333; C 0.4522 0.2951 0.5778; H 0.8194 0.3022 0.4380; H 0.9894 0.3522 0.4756; H 0.8703 0.3404 0.5405; H 0.0866 0.1419 0.8277; H 0.0448 0.0016 0.8599; H 0.9450 0.0634 0.7721; H 0.3623 0.9457 0.7805; H 0.2834 0.9342 0.8647; H 0.3298 0.0730 0.8329; H 0.9934 0.8826 0.6902; H 0.0883 0.8221 0.7798; H 0.1671 0.8390 0.6954; H 0.3142 0.2856 0.8104; H 0.1765 0.3212 0.7314; H 0.2996 0.4277 0.7710; H 0.5524 0.0706 0.7771; H 0.5090 0.1905 0.8323; H 0.6639 0.1915 0.7963; H 0.1565 0.4324 0.6063; H 0.2173 0.4257 0.5156; H 0.2928 0.5234 0.5915; H 0.6457 0.1253 0.5577; H 0.6765 0.0765 0.6577; H 0.7490 0.2094 0.6336; H 0.5536 0.4004 0.5039; H 0.3868 0.3549 0.4568; H 0.5255 0.2552 0.4703; H 0.8618 0.1241 0.5198; H 0.9805 0.1367 0.4559; H 0.3145 0.8983 0.5934; H 0.4532 0.9395 0.6704; H 0.4655 0.9598 0.5693; H 0.3475 0.1187 0.4468; H 0.2049 0.2128 0.4434; H 0.1836 0.0608 0.4506; H 0.9474 0.0567 0.6381"}, "gas": {"Hf(C5Me5)(C7H15N2)(Me)2": {"search": "The learned potential OrbMol-v2 relaxed 32 shaken starts, with any groups turned, and no other isomer tried. DFT relaxed the shape that it has in the crystal's start, and the potential's lowest. They ended within 0.3 kJ/mol.", "ligand_atoms_at_bonding_distance": "Hf has 7 C and 2 N", "dipole_D": 2.61, "structure_Å": "Hf -0.271 -0.276 -0.337; N -0.759 1.907 -0.675; N -1.010 1.018 1.383; C -0.017 3.366 -2.526; C -3.178 0.792 2.569; C -1.369 2.309 3.461; C -1.070 -0.168 3.515; C 1.349 -2.704 1.727; C 1.190 -3.322 -1.393; C 2.315 0.361 2.054; C 2.118 -0.723 -2.965; C 2.724 1.571 -0.791; C -1.193 2.802 -1.735; C -1.658 0.996 2.713; C -1.687 -1.912 0.251; C -1.053 -0.428 -2.435; C -1.322 1.983 0.522; C 1.568 -1.712 0.626; C 1.508 -1.995 -0.774; C 1.979 -0.353 0.778; C 1.898 -0.818 -1.487; C 2.176 0.201 -0.525; H -0.376 4.032 -3.326; H 0.557 2.552 -2.993; H 0.662 3.935 -1.874; H -3.388 -0.151 2.042; H -3.641 1.616 2.004; H -3.659 0.751 3.559; H -0.283 2.470 3.544; H -1.795 2.273 4.476; H -1.808 3.179 2.948; H -1.226 -1.121 2.990; H -1.556 -0.233 4.501; H 0.008 -0.024 3.672; H 0.591 -3.454 1.455; H 1.016 -2.221 2.657; H 2.283 -3.248 1.954; H 0.660 -3.210 -2.351; H 0.562 -3.938 -0.734; H 2.115 -3.891 -1.595; H 2.065 -0.246 2.935; H 1.787 1.323 2.146; H 3.398 0.573 2.099; H 1.971 0.301 -3.339; H 1.435 -1.378 -3.524; H 3.150 -1.023 -3.222; H 3.806 1.605 -0.568; H 2.237 2.337 -0.169; H 2.596 1.866 -1.841; H -1.785 3.630 -1.298; H -1.864 2.260 -2.426; H -2.719 -1.520 0.154; H -1.595 -2.328 1.269; H -1.613 -2.763 -0.452; H -0.982 -1.453 -2.842; H -0.594 0.251 -3.174; H -2.133 -0.178 -2.394; H -2.044 2.791 0.757"}}}, "run_times": ["r²SCAN single point on a molecule, to choose its spin, in VASP (58 atoms): 84 s on 16 vCPUs (Intel Xeon).", "rev-vdW-DF2 relaxation of a crystal and its cell in VASP (232 atoms): 1,677 s on 32 vCPUs (AMD EPYC).", "single points on a crystal, up to r²SCAN+rVV10, in VASP (232 atoms): 601 s on 32 vCPUs (AMD EPYC).", "single points on a crystal, up to PBE0, in VASP (232 atoms): 3,986 s on 32 vCPUs (AMD EPYC).", "rev-vdW-DF2 single point on a molecule in its crystal's shape, in VASP (58 atoms): 143 s on 16 vCPUs (AMD EPYC).", "a search of a molecule's shapes, with the learned potential OrbMol-v2 (58 atoms): 462 s on 8 vCPUs (AMD EPYC).", "rev-vdW-DF2 relaxation of a molecule in VASP, 2 runs (58 atoms): 1,454 to 2,842 s each on 16 vCPUs (AMD EPYC).", "single points on a molecule, up to r²SCAN+rVV10, in VASP (58 atoms): 369 s on 16 vCPUs (AMD EPYC).", "single points on a molecule, up to PBE0, in VASP (58 atoms): 481 s on 16 vCPUs (Intel Xeon)."]}